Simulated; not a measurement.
{"title": "In(CH₃)₃(g) → In(CH₃)₂* + CH₃*, at an adatom and the nearest rest atom (bare Al and bare N) on AlN(000-1)-2×2 with Al adatoms", "sort": "dissociative adsorption", "process": "epitaxy on AlN from the vapour, or its doping, pretreatment or contamination", "equation": "In(CH₃)₃(g) → In(CH₃)₂* + CH₃*", "surface": "AlN(000-1)-2×2 with Al adatoms: the face that ends in N, with one adatom over a hollow and one rest atom in each 2×2 unit. It is clean. The site is an adatom and the nearest rest atom (Al and N), which are bare. In the equation, * marks a group on the surface.", "molecules": ["trimethylindium"], "series": [{"series": "dissociative adsorption, as the crystal changes (reaction: In(CH₃)₃(g) → In(CH₃)₂* + CH₃*; face: (000-1)-2×2 with metal adatoms; cover of the other sites: none; site: an adatom and the nearest rest atom)", "what_changes": "the crystal", "here": "AlN, at an adatom and the nearest rest atom (bare Al and bare N)"}, {"series": "dissociative adsorption, as the face changes (reaction: In(CH₃)₃(g) → In(CH₃)₂* + CH₃*; crystal: AlN; cover of the other sites: none)", "what_changes": "the face", "here": "(000-1)-2×2 with metal adatoms, at an adatom and the nearest rest atom (bare Al and bare N)"}, {"series": "dissociative adsorption, as the reaction changes (crystal: AlN; face: (000-1)-2×2 with metal adatoms; cover of the other sites: none; at an adatom and the nearest rest atom (bare Al and bare N))", "what_changes": "the reaction", "here": "In(CH₃)₃(g) → In(CH₃)₂* + CH₃*"}], "method": {"slab": "The slab has 8 atomic layers, and was built at the bulk's r²SCAN+rVV10 lattice constants. Its lowest two layers are held, as is the underside's ending of H on three dangling bonds in four and NH₃ on the fourth. The top's reconstruction and cover were chosen, and weren't tested against others. For this record DFT relaxed all but the 45 held atoms of the slab's 120 (Al₅₁N₅₁H₁₈), in a periodic cell of 10.75 by 10.75 Å at 120° (1.00 nm²) that is 30 Å high.", "dft": "Plane-wave PAW DFT in our DFT code, with a cutoff of 510 eV (around which the plane waves fade out), a 2×2 mesh of k-points shifted from Γ by 0.5 and 0.5 of a step, Gaussian smearing of 0.02 eV and a dipole correction. Each gas is one molecule in a box, at the same cutoff. Structures were converged on r²SCAN+rVV10's own forces, to 0.03 eV/Å unless a doubt says otherwise, by our optimiser, in which a learned potential only chooses the next point. Each energy is then a single point with a search for lower electronic states, magnetic ones included. The values in HSE06-D3(BJ), rev-vdW-DF2, RPBE and ωB97M-V are such single points on r²SCAN+rVV10's structures, and not those methods' own minima or saddles. RPBE has no dispersion term, so can put a state that dispersion binds, as it does a large adsorbed molecule, far too high.", "search": "Paths were searched with the potential PET-MAD (PET-MAD-S 1.6, learned from r²SCAN without spin), with D3(BJ) added. From 2 choices of reacting atoms it relaxed 80 poses with the bonds half made, tried to climb from 16 of them to saddles, and drove the bonds from 10 other starts, and found 5 paths, repeats included. The choices were of these sorts: In(CH₃)₂ goes to the Al adatom and CH₃ to the N rest atom; In(CH₃)₂ goes to the N rest atom and CH₃ to the Al adatom. One of the lowest paths was then tried in DFT. A lower path, or another reaction altogether, may exist. Any barrier between the gas and the path's start wasn't searched for in DFT."}, "known_errors": ["This sort of step missed our check against measurements. Against 3 measured activation energies of hydrides' and HCl's sticking on Si(001) and Ge(001), with zero-point terms added and the lowest of our mechanisms for each, r²SCAN+rVV10 was off by 0.33 eV on average (98% of their mean size), and too low in each. On the same structures the error was 0.26 eV (77%) in HSE06-D3(BJ), 0.21 eV (62%) in rev-vdW-DF2, 0.19 eV (57%) in RPBE. An apparent activation energy of sticking is only a rough measure of the saddle's energy from the gas.", "In 94 random steps of this kind, a second search with two to four times the tries found a path more than 0.1 eV lower, or one with no barrier, in 6, where barriers averaged 1.0 eV. Six slower ones hadn't ended, and neither search can find a mechanism that wasn't among its routes.", "On our structures, mostly of non-metals, VASP's single points repeated 133 of r²SCAN+rVV10's barriers to 0.008 eV on average (1% of their mean size), and 159 reaction energies to 0.012 eV (1%). A finer k-mesh moved such values by under 0.01 eV on average (under 1%), and by 0.17 eV at most.", "Energies are electronic ones, extrapolated to no smearing, with no zero-point, thermal or entropy terms and no spin–orbit coupling. They hold for this slab and coverage, and the slab's size wasn't varied for this case."], "doubts": ["Some of these results are doubtful; see the notes after them."], "reacting_bonds": {"site_and_mechanism": "In(CH₃)₂ goes to the N rest atom and CH₃ to the Al adatom", "bonds_to_form": ["In121–N4", "C122–Al119"], "bonds_to_break": ["In121–C122"]}, "outcome": "No barrier was found along this path. DFT followed it downhill to the reacted state. It starts 0.34 eV below the reactants apart, with the gas's nearest atom 3.0 Å from one of the surface's.", "values": [{"quantity": "barrier from the path's start to its end", "definition": "No saddle was found, in r²SCAN+rVV10. The other methods didn't test that.", "eV": {"r²SCAN+rVV10": 0.0}}, {"quantity": "reaction energy, with further reactions", "definition": "The energy of the path's end less that of the reactants apart. It's negative where the step releases energy. The product is the minimum in which this path ends, and may not be the lowest. It isn't that of the equation as written, since other bonds have changed too (in the path's end, N2–In121, N11–In121 and Al118–C126 formed, and In121–C126 parted).", "eV": {"r²SCAN+rVV10": -4.8, "HSE06-D3(BJ)": -5.15, "rev-vdW-DF2": -4.36, "RPBE": -3.61, "ωB97M-V": -4.93}, "agreement": "The slab's 4 methods with dispersion agree on the sign, and span 0.79 eV, or 16% of r²SCAN+rVV10's value. RPBE, without dispersion, has the same sign as r²SCAN+rVV10."}, {"quantity": "reaction energy to the lowest product found", "definition": "The same equation's energy, to the lowest product of a separate search over sites and conformers, which a learned potential proposed and DFT relaxed. No path to that product was calculated. Its route or site, before it relaxed: In(CH₃)₂ goes to the Al adatom and CH₃ to the N rest atom. In it N4 is bonded to C122, Al13, Al16 and Al18; Al119 is bonded to N10, N5, N8 and In121; In121 is bonded to C130, C126 and Al119; C122 is bonded to H125, H123, H124 and N4.", "eV": {"r²SCAN+rVV10": -2.35, "HSE06-D3(BJ)": -2.68, "rev-vdW-DF2": -2.26, "RPBE": -1.6, "ωB97M-V": -2.51}, "agreement": "The slab's 4 methods with dispersion agree on the sign, and span 0.42 eV, or 18% of r²SCAN+rVV10's value. RPBE, without dispersion, has the same sign as r²SCAN+rVV10."}], "states": {"about": "All of these are r²SCAN+rVV10's, unless a key names another method. An atom's number is its place in the cell, and a bonded neighbour is any atom within about 1.3 times the sum of the covalent radii, which at a saddle can be a mere contact. Energies count from the surface before the step, with any arriving gas far away. Stiff vibrations are the harmonic ones above 1300 cm⁻¹, of the atoms around the reacting bonds alone. A slab's gap and edges are those of the whole thin slab at its k-points, surface states and underside included, so they aren't the material's own. Those points omit Γ, so they can overstate even the slab's gap, and serve only to compare states. Where a molecule has no bound empty level, its LUMO is a state of its box. The dipole is the whole cell's, and is positive where its positive end is on top.", "in_order": [{"state": "the surface before the step", "is": "a minimum", "bonded_neighbours_Å": {"N4": "Al16 1.78, Al18 1.78, Al13 1.78", "Al119": "N10 1.86, N5 1.86, N8 1.86"}, "bader_charges_e": {"N4": -2.45, "Al119": 2.3}, "gap_eV": {"r²SCAN+rVV10": 1.76, "HSE06-D3(BJ)": 2.37}, "band_edges_from_the_vacuum_eV": {"r²SCAN+rVV10": {"highest_filled": -4.38, "lowest_empty": -2.61}, "HSE06-D3(BJ)": {"highest_filled": -4.71, "lowest_empty": -2.34}}, "dipole_e_Å": 0.97}, {"state": "the arriving gas", "is": "a molecule of InC₃H₉", "lengths_Å": {"In121–C122": 2.17}, "stiff_vibrations_per_cm": [1450, 1454, 3031, 3106, 3128], "bonded_neighbours_Å": {"In121": "C130 2.17, C126 2.17, C122 2.17", "C122": "H124 1.09, H125 1.09, H123 1.09, In121 2.17"}, "bader_charges_e": {"In121": 1.23, "C122": -0.38}, "homo_lumo_gap_eV": {"r²SCAN+rVV10": 4.76, "HSE06-D3(BJ)": 5.4}}, {"state": "the path's start", "is": "no minimum, but the point from which DFT's free relaxation began, as the potential's search placed it", "energy_eV": -0.34, "lengths_Å": {"In121–N4": 4.86, "C122–Al119": 4.11, "In121–C122": 2.18}}, {"state": "the path's end", "is": "a minimum", "energy_eV": -4.8, "lengths_Å": {"In121–N4": 2.16, "C122–Al119": 1.94, "In121–C122": 5.32}, "stiff_vibrations_per_cm": [1445, 1449, 3005, 3076, 3085], "bonded_neighbours_Å": {"N4": "Al13 1.84, Al16 1.87, Al18 1.89, In121 2.16", "Al119": "C122 1.94, N10 1.97, N5 1.99, N8 2.00", "In121": "C130 2.13, N4 2.16, N2 2.29, N11 2.45", "C122": "H123 1.09, H124 1.09, H125 1.09, Al119 1.94"}, "bader_charges_e": {"N4": -2.27, "Al119": 2.44, "In121": 1.42, "C122": -0.73, "sum over the atoms from the gas": -0.41}, "gap_eV": {"r²SCAN+rVV10": 1.57, "HSE06-D3(BJ)": 2.29}, "dipole_e_Å": 0.62, "other_bonds_since_the_reactants": "N2–In121, N11–In121 and Al118–C126 formed, and In121–C126 parted"}]}, "structures": {"about": "Positions in Å of the reacting groups and the atoms that hold them, with the vacuum along +z. The slab is periodic in its plane, so two bonded atoms may be printed a cell apart. The minima and saddles are r²SCAN+rVV10's.", "the path's start": "N2 7.23 0.11 16.44; N4 4.48 1.56 16.27; N5 1.85 3.21 16.44; N8 4.36 4.66 16.44; N10 1.85 6.10 16.44; N11 4.36 -1.55 16.44; Al13 3.64 0.10 15.68; Al16 6.16 1.55 15.69; Al18 3.64 3.01 15.68; Al118 8.06 1.55 17.27; Al119 2.69 4.66 17.26; In121 4.63 2.17 21.09; C122 3.82 4.20 21.18; H123 4.59 4.91 21.50; H124 3.46 4.53 20.20; H125 2.99 4.24 21.88; C126 6.77 1.85 20.94; H127 7.16 1.70 21.95; H128 6.99 0.94 20.37; H129 7.28 2.71 20.51; C130 3.27 0.54 21.56; H131 3.72 -0.44 21.40; H132 3.00 0.64 22.61; H133 2.35 0.62 20.98", "the path's end": "N2 7.11 0.13 16.52; N4 4.54 1.50 16.30; N5 1.87 3.19 16.44; N8 4.37 4.64 16.44; N10 1.86 6.08 16.41; N11 4.37 -1.47 16.51; Al13 3.57 0.10 15.60; Al16 6.27 1.62 15.61; Al18 3.62 3.06 15.74; Al118 8.14 1.70 17.50; Al119 2.68 4.66 17.51; In121 5.31 0.30 17.92; C122 2.68 4.66 19.46; H123 3.15 5.55 19.86; H124 1.66 4.61 19.85; H125 3.22 3.80 19.86; C126 7.99 1.69 19.45; H127 7.08 2.17 19.83; H128 8.07 0.70 19.90; H129 8.83 2.28 19.83; C130 4.95 -0.18 19.96; H131 5.38 -1.15 20.16; H132 5.40 0.57 20.61; H133 3.87 -0.20 20.15"}, "notes_on_the_results": {"doubts": ["Off the path, the search met a minimum at -2.93 eV in r²SCAN+rVV10, in which bonds have already changed (In121–C122 parted). So there may be an easier way, and no value counts from it.", "By the path's end, N2–In121, N11–In121 and Al118–C126 formed, and In121–C126 parted too. The equation doesn't show that, and the energies include it."]}, "run_times": ["relaxations with the learned potential PET-MAD and D3(BJ) (120 atoms): 26 s on 8 vCPUs (Intel Xeon).", "search for the step's paths with the learned potential PET-MAD and D3(BJ) (133 atoms): 2,608 s on 16 vCPUs (Intel Xeon).", "r²SCAN+rVV10 relaxation in our DFT code, with the learned potential PET-MAD choosing the steps, 5 runs (120 to 133 atoms): 36 to 145 s each on 16 vCPUs (AMD EPYC, Intel Xeon).", "r²SCAN+rVV10 single point in our DFT code, with a search for lower electronic states, 7 runs (120 to 133 atoms): 65 to 172 s each on 16 vCPUs (AMD EPYC, Intel Xeon).", "r²SCAN+rVV10 relaxation of a molecule in our DFT code, with the learned potential PET-MAD choosing the steps (13 atoms): 17 s on 8 vCPUs (AMD EPYC).", "r²SCAN+rVV10 single point of a molecule in our DFT code, with a search for lower electronic states (13 atoms): 26 s on 8 vCPUs (AMD EPYC).", "r²SCAN+rVV10 search for saddles and their ends in our DFT code, with the learned potential PET-MAD choosing the steps (133 atoms): 537 s on 16 vCPUs (AMD EPYC).", "rev-vdW-DF2 single point of a molecule in our DFT code, with a search for lower electronic states (13 atoms): 21 s on 8 vCPUs (AMD EPYC).", "RPBE single point of a molecule in our DFT code, with a search for lower electronic states (13 atoms): 12 s on 8 vCPUs (AMD EPYC).", "HSE06-D3(BJ) single point of a molecule in our DFT code, with a search for lower electronic states (13 atoms): 28 s on 8 vCPUs (AMD EPYC).", "ωB97M-V single point of a molecule in our DFT code, with a search for lower electronic states (13 atoms): 71 s on 8 vCPUs (AMD EPYC).", "rev-vdW-DF2 single point in our DFT code, with a search for lower electronic states, 2 runs (120 to 133 atoms): 58 to 116 s each on 16 vCPUs (AMD EPYC, Intel Xeon).", "RPBE single point in our DFT code, with a search for lower electronic states, 2 runs (120 to 133 atoms): 73 to 224 s each on 16 vCPUs (Intel Xeon).", "HSE06-D3(BJ) single point in our DFT code, with a search for lower electronic states, 2 runs (120 to 133 atoms): 19 to 27 s each on one H100.", "ωB97M-V single point in our DFT code, with a search for lower electronic states, 2 runs (120 to 133 atoms): 43 to 44 s each on one H100.", "rev-vdW-DF2 single points on 2 structures in our DFT code, with a search for lower electronic states (133 atoms): 121 s on 16 vCPUs (AMD EPYC).", "RPBE single points on 2 structures in our DFT code, with a search for lower electronic states (133 atoms): 76 s on 16 vCPUs (AMD EPYC).", "HSE06-D3(BJ) single points on 2 structures in our DFT code, with a search for lower electronic states (133 atoms): 40 s on one H100.", "ωB97M-V single points on 2 structures in our DFT code, with a search for lower electronic states (133 atoms): 86 s on one H100.", "r²SCAN+rVV10 force constants by finite differences in our DFT code, 3 runs (120 to 133 atoms): 631 to 2,145 s each on 16 vCPUs (Intel Xeon, Intel Xeon 6975P-C).", "r²SCAN+rVV10 force constants by finite differences in our DFT code (13 atoms): 245 s on 8 vCPUs (AMD EPYC).", "search for the lowest product with the learned potential PET-MAD and D3(BJ) (133 atoms): 526 s on 16 vCPUs (AMD EPYC)."]}